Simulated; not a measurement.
{"formula": "HfCuAl", "space_group": "P-6m2", "property": "Bader charges", "method": {"name": "r²SCAN, with Bader's analysis of the density", "program": "our DFT code", "known_error": "In our tests on over 100 crystals, our DFT code's and VASP's mean charges of an element differed by 0.01 e in the median, and by about 0.3 e at most, in perchlorates, where our DFT code's match a calculation with all the electrons."}, "notes": ["A Bader charge is not an oxidation state: in a salt it's usually smaller, and in an alloy it also counts how the atoms share the space.", "Our own script averages the atoms' charges, and gives any maximum of the density on a bond between two like atoms of a non-metal or metalloid to those atoms.", "Electrons between the atoms, as in an electride, count as an atom's unless the density has a maximum there.", "The values leave out spin–orbit coupling."], "structure": {"cell": {"a": 4.239, "c": 6.279}, "sites": [["Hf", "1a", 0, 0, 0], ["Hf", "1b", 0, 0, 0.5], ["Cu", "2h", "1/3", "2/3", 0.2435], ["Al", "2i", "2/3", "1/3", 0.2523]], "relaxed_in": "r²SCAN", "starting_structure": "a calculated one from the Alexandria database"}, "values": {"mean_charges_e": {"Hf": 1.33, "Cu": -1.83, "Al": 0.5}, "mean_basin_volumes_Å3": {"Hf": 15.3, "Cu": 20.6, "Al": 13.0}}, "ground_state": {"method": "r²SCAN", "program": "our DFT code", "energy_above_hull_meV_per_atom": 58, "magnetic_order": "none"}, "notes_on_the_results": {"notes": ["The remaining notes are on the crystal's structure and ground state.", "The crystal lies 58 meV per atom above another structure of this formula, one from Alexandria in space group P-62m."]}, "run_times": {"this_property": ["Our DFT code, r²SCAN single point with Bader charges (6 atoms, 1,152 k-points): 58 s on 4 vCPUs (Intel Xeon)."]}}